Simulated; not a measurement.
{"formula": "Ti5AlSn3", "space_group": "P6_3/mcm", "property": "Bader charges", "method": {"name": "r²SCAN, with Bader's analysis of the density", "program": "our DFT code", "known_error": "In our tests on over 100 crystals, our DFT code's and VASP's mean charges of an element differed by 0.01 e in the median, and by about 0.3 e at most, in perchlorates, where our DFT code's match a calculation with all the electrons."}, "notes": ["Sites are numbered by element in the order of the structure's list, and are given only where an element's atoms differ by 0.05 e or more.", "A Bader charge is not an oxidation state: in a salt it's usually smaller, and in an alloy it also counts how the atoms share the space.", "Our own script averages the atoms' charges, and gives any maximum of the density on a bond between two like atoms of a non-metal or metalloid to those atoms.", "Electrons between the atoms, as in an electride, count as an atom's unless the density has a maximum there.", "The values leave out spin–orbit coupling.", "The remaining notes are on the crystal's structure and ground state.", "r²SCAN can give a metal moments that are too large, or that the real one lacks, and can choose the wrong order."], "structure": {"cell": {"a": 8.218, "c": 5.589}, "sites": [["Ti", "4d", "1/3", "2/3", 0], ["Ti", "6g", 0.2718, 0, 0.25], ["Al", "2b", 0, 0, 0], ["Sn", "6g", 0.6155, 0, 0.25]], "relaxed_in": "r²SCAN", "starting_structure": "a calculated one from the Alexandria database"}, "values": {"mean_charges_e": {"Ti": 1.01, "Al": -0.71, "Sn": -1.45}, "charges_of_unlike_sites_e": {"Ti1": 0.97, "Ti2": 1.04}, "mean_basin_volumes_Å3": {"Ti": 12.6, "Al": 18.4, "Sn": 27.3}}, "ground_state": {"method": "r²SCAN", "program": "our DFT code", "energy_above_hull_meV_per_atom": 0, "magnetic_order": "antiferromagnetic"}, "run_times": {"this_property": ["Our DFT code, r²SCAN single point with Bader charges, with its SCF unconverged (36 atoms, 180 k-points, spin-polarised): 9.5 min on 16 vCPUs (AMD EPYC).", "Our DFT code, r²SCAN single point with Bader charges (36 atoms, 180 k-points, spin-polarised): 8.7 min on 32 vCPUs (AMD EPYC).", "Together these used 7.1 vCPU-hours."]}}